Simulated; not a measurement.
{"formula": "CaBi3", "space_group": "Cmcm", "property": "relaxed structure and formation energy", "method": {"name": "r²SCAN+rVV10", "program": "dft"}, "notes": ["A learned potential took the relaxation's first steps, and DFT finished it. No distortion of lower symmetry was looked for, except any that an order of spins or orbitals brings, so the crystal may be unstable against one.", "The values with spin–orbit coupling rest on a further run, with no atom moved. All the others leave it out.", "The hull is built from a list of measured and predicted phases of these elements, in the same method. Most of those were relaxed by a learned potential and then loosely by DFT, which in a few left the potential's cell as it was.", "Without spin–orbit coupling, which lowers free atoms of Tl, Pb, Bi and Po, the cohesive energy is too high.", "The states at the Fermi level are averaged over about 0.1 eV.", "A label such as Bi1 counts that element's sites, in the structure's order.", "The formation energy is relative to fcc Ca and rhombohedral Bi."], "values": {"formation_energy_eV_per_atom": -0.431, "energy_above_hull_meV_per_atom": 50, "cohesive_energy_eV_per_atom": 2.89, "band_gap_eV": 0.0, "states_at_fermi_level_per_eV_per_atom": 0.56, "unenhanced_sommerfeld_coefficient_mJ_per_K2_per_mol_of_atoms": 1.31, "density_g_per_cm3": 8.82, "volume_Å3_per_atom": 31.4, "magnetic_order": "none", "formation_energy_with_spin_orbit_eV_per_atom": -0.427, "band_gap_with_spin_orbit_eV": 0.0, "states_at_fermi_level_with_spin_orbit_per_eV_per_atom": 0.48, "dimensions_of_bonding": 3, "is_polar": false, "nearest_neighbours_Å": {"Bi–Bi": 3.15, "Ca–Bi": 3.31}, "neighbours": {"Ca": "10 Bi at 3.31 to 3.71 Å and 2 Ca at 4.00 Å", "Bi1": "2 Bi at 3.27 Å and 6 Ca (4 at 3.31 and 2 at 3.71 Å)", "Bi2": "5 Bi (1 at 3.15 and 4 at 3.28 Å) and 2 Ca at 3.53 Å", "Bi3": "5 Bi (1 at 3.15 and 4 at 3.28 Å) and 2 Ca at 3.47 Å"}, "lowest_mixture_of_other_formulas": [{"formula": "CaBi2", "space_group": "Cmcm", "share_of_atoms": 0.75, "formation_energy_eV_per_atom": -0.641, "structure_is_from": "the Materials Project"}, {"formula": "Bi", "share_of_atoms": 0.25}], "energy_above_that_mixture_meV_per_atom": 50}, "measured": ["Measured on Bi3Ca (phase not stated): band gap 0 eV (a metal, no gap).", "Measured on CaBi3 (Pm-3m): band gap 0 eV (a metal, no gap)."], "structure": {"cell": {"a": 4.772, "b": 23.396, "c": 4.501}, "sites": [["Ca", "4c", 0, 0.0707, 0.25], ["Bi", "4c", 0, 0.4492, 0.25], ["Bi", "4c", 0, 0.6818, 0.25], ["Bi", "4c", 0, 0.8164, 0.25]], "relaxed_in": "r²SCAN+rVV10", "before_relaxation": {"source": "a calculated one from the Alexandria database", "space_group": "Cmcm", "cell": {"a": 4.717, "b": 23.49, "c": 4.694}, "sites": [["Ca", "4c", 0, 0.0691, 0.25], ["Bi", "4c", 0, 0.4486, 0.25], ["Bi", "4c", 0, 0.681, 0.25], ["Bi", "4c", 0, 0.8179, 0.25]]}}, "notes_on_the_results": {"notes": ["Another structure of this formula, one from the Materials Project in space group Pm-3m, lies 6 meV per atom above the crystal.", "No moments survive from a start with parallel spins."], "on_the_method": {"known_error": "On compounds with a large volume per atom in our tests, it missed measured formation enthalpies by 0.06 eV per atom and volumes by 1.7% on average. Its competing phases and elements may have used any of our builds. Put on one zero, their energies agreed within 0.13 meV per atom in nine of ten, but about one magnetic run in fifty ended in another state."}}, "run_times": {"relaxation_and_ground_state": ["The learned potential PET-MAD, first guess at the structure, which DFT may not use (8 atoms): 9 s on 4 vCPUs (AMD EPYC).", "r²SCAN+rVV10 single point, 3 runs (8 atoms): from 11 s (128 k-points, light settings) to 21 s (128 k-points, spin-polarised, light settings) on 4 vCPUs (Intel Xeon), summing to 47 s.", "r²SCAN+rVV10 single point (8 atoms, 432 k-points): 10 s on 16 vCPUs (AMD EPYC).", "r²SCAN+rVV10 relaxation, 2 runs (8 atoms, 6 steps): 10 s (144 k-points) and 17 s (432 k-points) on 16 vCPUs (AMD EPYC).", "r²SCAN+rVV10 single point with band energies (8 atoms, 243 k-points, bands at 152 k-points): 12 s on 16 vCPUs (AMD EPYC).", "r²SCAN+rVV10 single point with density of states (8 atoms, 100 k-points, 800-point k-mesh for the density of states): 10 s on 16 vCPUs (AMD EPYC).", "r²SCAN+rVV10+SOC single point with density of states (8 atoms, 100 k-points, 800-point k-mesh for the density of states): 31 s on 16 vCPUs (AMD EPYC).", "Together these used 28 vCPU-minutes."]}}